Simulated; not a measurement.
{"formula": "CuSiO3", "space_group": "R-3", "property": "refractive index and optical absorption", "method": {"name": "r²SCAN by independent particles, moved to HSE06's gap, without excitons, local fields, phonons or spin–orbit coupling", "program": "dft", "known_error": "We have no test on magnets, and in our tests on 54 other crystals with direct gaps over 1.2 eV, it missed the refractive index measured below the gap by 3% on average."}, "notes": ["The onsets share the error of HSE06's gap. In our tests on nine magnetic oxides of copper, HSE06's gap was always wider than the measured one, by 1.4 eV on average.", "The remaining notes are on the crystal's structure and ground state.", "r²SCAN can choose the wrong magnetic order, or give one to a crystal that really has none."], "caution": "Some of these results are doubtful; see the notes after them.", "structure": {"cell": {"a": 14.459, "c": 7.736}, "sites": [["Cu", "18f", 0.0101, 0.4089, 0.4448], ["Si", "18f", 0.0423, 0.825, 0.5373], ["O", "18f", 0.0166, 0.7173, 0.4304], ["O", "18f", 0.0574, 0.5544, 0.3751], ["O", "18f", 0.0707, 0.1817, 0.4154]], "relaxed_in": "r²SCAN", "starting_structure": "a measured one from the Crystallography Open Database"}, "values": {"refractive_index_at_long_wavelengths": 1.58, "electronic_permittivity": 2.5, "refractive_index_at_589_nm": 1.61, "refractive_index_at_589_nm_by_polarisation": {"across c": 1.58, "along c": 1.65}, "birefringence_at_long_wavelengths": 0.059, "birefringence_at_589_nm": 0.07, "abbe_number": 30, "onset_of_direct_absorption_at_1_per_μm_eV": 4.38, "onset_above_band_gap_eV": 0.07, "onset_of_direct_absorption_at_10_per_μm_eV": 4.43, "direct_absorption_at_589_nm_per_μm": 0, "efficiency_of_an_ideal_solar_cell_0.5_μm_thick_by_direct_absorption_percent": 0.0}, "ground_state": {"method": "r²SCAN", "program": "dft", "energy_above_hull_meV_per_atom": 50, "magnetic_order": "antiferromagnetic"}, "notes_on_the_results": {"notes": ["Every transition is moved up by 2.47 eV, which makes the least direct gap 4.31 eV, as in HSE06. That is also its band gap.", "The transition across r²SCAN's least direct gap is weak: its Kane energy 2|p|²/m is 0.01 eV, as a mean over polarisations (0.00 across c and 0.03 along c). No transition at that point up to 3.0 eV higher has a mean Kane energy of 1 eV.", "Up to 11 eV, the mean ε₂, smoothed, has 5 peaks, of which the lowest in energy and the most prominent are 2.1 at 4.5 eV, 0.89 at 5.2 eV, 1.1 at 6.1 eV and 1.3 at 7.3 eV.", "The shift exceeds the gap that it corrects, so the strength of the absorption near the edge is uncertain. Where that absorption is strong, the index is uncertain too, even at long wavelengths. In a magnet one shift for all transitions is crude, and those within an ion's own shell, which colour many such crystals, are missing.", "The remaining notes are on the crystal's structure and ground state.", "Without a U, the gap in r²SCAN of a compound with moments on an open d shell can be several times too narrow."]}, "run_times": {"this_property": ["HSE06 single point with band energies (60 atoms, 2×2×2 k-mesh, bands at 2 k-points, spin-polarised): 6.8 min on 32 vCPUs (AMD EPYC).", "r²SCAN single point with independent-particle optics, 2 runs (60 atoms, 54 k-points, spin-polarised): 91 s (1 k-point for the optics, 87 empty bands) and 1.8 h (192 empty bands) on 16 vCPUs (Intel Xeon).", "Together these used 33 vCPU-hours."]}}